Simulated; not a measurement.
{"formula": "Zr2SnC", "space_group": "P6_3/mmc", "property": "the elastic constants, and the bulk, shear and Young's moduli", "method": {"name": "small strains, starting from the crystal as relaxed in SCAN", "program": "VASP 6.6.1", "run_in": "SCAN", "as_run": ["VASP strained the relaxed crystal, in SCAN."], "in_general": "The cell is strained slightly along each independent direction, its atoms are relaxed, and the elastic constants are read from the stresses, in the ground state's own method and magnetic order. The moduli are Hill's means for a dense polycrystal at 0 K. They say how a perfect crystal gives at first, and nothing of when it yields or breaks. Our DFT code, VASP or ABINIT gives the forces and stresses, and our own scripts fit the constants to them. Outside our DFT code they also relax the atoms, and they correct VASP's stress for its cutoff."}, "notes": ["VASP strained the relaxed crystal, in SCAN."], "values": {"bulk_modulus_in_GPa": 141, "shear_modulus_in_GPa": 88, "Young's_modulus_in_GPa": 219}, "structure": {"cell": {"a": 3.376, "c": 14.548}, "sites": [["Zr", "4f", "1/3", "2/3", 0.5857], ["Sn", "2c", "1/3", "2/3", 0.25], ["C", "2a", 0, 0, 0]], "relaxed_in": "SCAN", "starting_structure": "a calculated one from the Materials Project"}, "notes_on_the_results": {"notes": ["Elastic constants in GPa (atoms relaxed under strains of about 2%, x along a and y in the plane of a and b): C₁₁ = 246, C₁₂ = 73.4, C₁₃ = 93.6, C₃₃ = 255, C₄₄ = 98.3.", "A polycrystal, by Hill's mean: bulk modulus 141 GPa, shear modulus 88.5 GPa, Young's modulus 219 GPa, Poisson's ratio 0.24."]}, "run_times": {"this_calculation": ["The learned potential PET-OMat, finite-difference Hessian to precondition DFT's relaxation, 4 runs (8 atoms): 10 s each on 4 vCPUs (AMD EPYC), summing to 40 s.", "VASP, SCAN relaxation in a fixed cell for the elastic constants, 2 runs (8 atoms, 2,000 k-points, 3 steps): 9.7 to 12 min each on 16 vCPUs (AMD EPYC).", "VASP, SCAN relaxation in a fixed cell for the elastic constants, 2 runs (8 atoms, 2,000 k-points): 29 min (4 steps) and 48 min (3 steps) on 32 vCPUs (AMD EPYC).", "Together these used 47 vCPU-hours."]}}